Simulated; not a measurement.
{"formula": "Ag2SeS3", "space_group": "Cc", "property": "relaxed structure and formation energy", "method": {"name": "r²SCAN", "program": "dft", "known_error": "On compounds other than oxides and halides in our tests, it missed measured formation enthalpies by 0.06 eV per atom and volumes by 1.6% on average. Its competing phases and elements may have used any of our builds. Put on one zero, their energies agreed within 0.13 meV per atom in nine of ten, but about one magnetic run in fifty ended in another state."}, "notes": ["The hull is built from a list of measured and predicted phases of these elements, in the same method. Most of those were relaxed by a learned potential and then loosely by DFT, which in a few left the potential's cell as it was.", "In our tests the cohesive energies of 22 transition metals missed by 0.4 eV per atom on average, and a compound carries its elements' errors in proportion.", "A label such as Ag1 counts that element's sites, in the structure's order.", "The formation energy is relative to fcc Ag, trigonal Se and orthorhombic S₈.", "Our list of phases has no other structure of this formula, so none was compared.", "r²SCAN puts Cu's and Ag's filled d levels too high, so such a compound's gap is typically 0.6 to 1.1 eV too narrow, and can close."], "values": {"formation_energy_eV_per_atom": -0.011, "energy_above_hull_meV_per_atom": 71, "cohesive_energy_eV_per_atom": 2.87, "band_gap_eV": 1.53, "gap_is_direct": true, "least_direct_gap_eV": 1.53, "density_g_per_cm3": 4.81, "volume_Å3_per_atom": 22.51, "magnetic_order": "none", "dimensions_of_bonding": 3, "is_polar": true, "nearest_neighbours_Å": {"Se–S": 2.18, "Ag–S": 2.51}, "neighbours": {"Ag1": "4 S at 2.51 to 2.80 Å [AgS₄, with angles of 92 to 144°]", "Ag2": "4 S at 2.51 to 2.66 Å [AgS₄, with angles of 99 to 134°]", "Se": "3 S (1 at 2.18, 1 at 2.22 and 1 at 2.25 Å) [SeS₃ trigonal pyramid]", "S1": "1 Se at 2.25 Å and 3 Ag (1 at 2.51, 1 at 2.53 and 1 at 2.66 Å)", "S2": "1 Se at 2.18 Å and 2 Ag at 2.51 and 2.58 Å", "S3": "1 Se at 2.22 Å and 3 Ag (1 at 2.58, 1 at 2.60 and 1 at 2.80 Å)"}, "shortest_distances_of_other_pairs_Å": {"Ag–Ag": 3.71}, "lowest_mixture_of_other_formulas": [{"formula": "AgS2", "space_group": "Pa-3", "share_of_atoms": 0.75, "formation_energy_eV_per_atom": -0.08, "structure_is_by_analogy": true}, {"formula": "AgSe2", "space_group": "Pnnm", "share_of_atoms": 0.25, "formation_energy_eV_per_atom": -0.088, "structure_is_by_analogy": true}], "energy_above_that_mixture_meV_per_atom": 71}, "structure": {"cell": {"a": 6.632, "b": 11.277, "c": 7.858, "beta": 113.17}, "sites": [["Ag", "4a", 0, 0.0313, 0], ["Ag", "4a", 0.0461, 0.3007, 0.5504], ["Se", "4a", 0.0262, 0.36, 0.0594], ["S", "4a", 0.3929, 0.3785, 0.1849], ["S", "4a", 0.4215, 0.0173, 0.1646], ["S", "4a", 0.4692, 0.2845, 0.7267]], "relaxed_in": "r²SCAN", "before_relaxation": {"source": "a calculated one from the Alexandria database", "space_group": "Cc", "cell": {"a": 6.711, "b": 11.39, "c": 7.956, "beta": 112.18}, "sites": [["Ag", "4a", 0, 0.0393, 0], ["Ag", "4a", 0.0408, 0.2898, 0.5409], ["Se", "4a", 0.0214, 0.369, 0.0502], ["S", "4a", 0.3853, 0.3846, 0.1772], ["S", "4a", 0.4139, 0.0272, 0.1516], ["S", "4a", 0.4538, 0.2769, 0.7098]]}}, "notes_on_the_results": {"notes": ["DFT reaches this structure both by itself and after a learned potential has taken the relaxation's first steps. No distortion of lower symmetry was looked for, except any that an order of spins or orbitals brings, so the crystal may be unstable against one.", "Through its 4 S, each Ag shares corners with 7 Ag (Ag–S–Ag 87 to 151°) and 4 Se. Through its 3 S, Se shares corners with 8 Ag.", "No moments survive from a start with parallel spins.", "The band gap is direct, at Γ."]}, "run_times": {"relaxation_and_ground_state": ["The learned potential PET-MAD, first guess at the structure, which DFT may not use (12 atoms): 12 s on 4 vCPUs (AMD EPYC).", "r²SCAN single point, 2 runs (12 atoms, 36 k-points, spin-polarised): 24 to 31 s each on 4 vCPUs (AMD EPYC).", "r²SCAN single point (12 atoms, 180 k-points): 13 s on 16 vCPUs (AMD EPYC).", "r²SCAN relaxation, 2 runs (12 atoms): 22 s (3×3×3 k-mesh, 6 steps) and 33 s (36 k-points, 7 steps) on 4 vCPUs (AMD EPYC).", "r²SCAN single point with band energies (12 atoms, 36 k-points, bands at 108 k-points): 17 s on 16 vCPUs (AMD EPYC).", "r²SCAN single point with band energies (12 atoms, 36 k-points, bands at 5 k-points): 18 s on 4 vCPUs (AMD EPYC).", "Together these used 17 vCPU-minutes."]}}